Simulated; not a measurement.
{"formula": "Cu2SiS3", "space_group": "Imm2", "property": "large polarons", "method": {"name": "r²SCAN, by Fröhlich's model and Feynman's solution of it, from the band masses, the Born charges and the vibrations at Γ", "program": "dft", "known_error": "In our tests on six simple semiconductors and halides, the electrons' coupling lay within 20% of the value that follows from measurements in five (listed by Devreese, arXiv:cond-mat/0004497) and was half of it in CuCl (whose measured phonon we took from memory), and holes, edges of d or f bands and compounds of Pb, Bi or Po weren't tested."}, "notes": ["Masses are in electron masses, at the polar phonons' energy from each band edge, and α is the Fröhlich coupling. The model leaves out short-range forces, which can trap a carrier whatever its α.", "Here k is in the reciprocal vectors of the cell that is given.", "The remaining notes are on the crystal's structure and ground state.", "r²SCAN puts Cu's and Ag's filled d levels too high, so such a compound's gap is typically 0.6 to 1.1 eV too narrow, and can close."], "caution": "Some of these results are doubtful; see the notes after them.", "values": {"electron_frohlich_coupling": 0.272, "electron_polaron_binding_meV": 13, "electron_polaron_mass_m_e": 0.46, "hole_frohlich_coupling": 0.486, "hole_polaron_binding_meV": 24, "hole_polaron_mass_m_e": 1.2, "mean_longitudinal_polar_phonon_meV": 47}, "structure": {"cell": {"a": 3.634, "b": 10.918, "c": 5.274}, "sites": [["Cu", "4d", 0, 0.3368, 0], ["Si", "2a", 0, 0, 0.032], ["S", "2b", 0, 0.5, 0.2756], ["S", "4d", 0, 0.1629, 0.242]], "relaxed_in": "r²SCAN", "starting_structure": "a calculated one from the Open Quantum Materials Database"}, "ground_state": {"method": "r²SCAN", "program": "dft", "energy_above_hull_meV_per_atom": 17, "magnetic_order": "none"}, "notes_on_the_results": {"notes": ["ε∞ is 8.37 and ε₀ is 10.6, and 1/ε∞ − 1/ε₀, as a mean over directions, is 0.0244. The longitudinal polar modes that screen most lie between 38 and 72 meV.", "Electrons, at a point near k = (0, 1, 0.2): the conductivity mass is 0.43, and α uses ⟨√m⟩² = 0.53. Summed over the polar modes, α is 0.27, and with a mean phonon of 48 meV the length √(ħ/2mω) is 12.3 Å. The polaron is bound by 13.0 meV, and its mass is 0.46. With the band's anisotropy, the coupling adds to the polaron's mass, to first order, as α = 0.41 would in a round band. By direction and band, the masses run from about 0.19 to 2.2 or more, so one mass stands for them only roughly. At 0.24 Å⁻¹ from this edge the band is still within 0.04 eV of it, where even the heaviest fitted mass would put it 0.10 eV away. So the band is flatter along that way than the model takes it to be, or has another valley there, and these carriers' values are rough.", "Holes, at the zone-boundary point k = (0, 1, 0): the conductivity mass is 1.0, and α uses ⟨√m⟩² = 1.7. Summed over the polar modes, α is 0.49, and with a mean phonon of 48 meV the length √(ħ/2mω) is 6.8 Å. The polaron is bound by 23.5 meV, and its mass is 1.2. With the band's anisotropy, the coupling adds to the polaron's mass, to first order, as α = 0.83 would in a round band. By direction and band, the masses run from about 0.49 to 27 or more, so one mass stands for them only roughly. The band is no ellipsoid, and by a rough estimate its warping could change the polaron's mass by a tenth to a fifth. At 0.58 Å⁻¹ from this edge the band is still within 0.03 eV of it, so these carriers' values are rough.", "Each band within 0.12 eV of an edge is calculated out to 0.4 Å⁻¹ from it, and interpolated smoothly between the calculated directions. The conductivity mass is from the carriers' mean squared speed in those bands, by Boltzmann's weights. Their kT is set to two fifths of the phonons' energy, so that a parabolic band's current would be carried at that energy.", "For the coupling and the range of masses, a band is taken as a parabola in each direction, which understates α and the polaron's mass where it flattens further out. Where it doesn't reach the phonons' energy, the parabola is fitted where it comes nearest to that, and is rough. In the coupling, a split-off band counts by its Boltzmann factor at 300 K, or is left out if it's over 0.04 eV away and flat in some direction. A polaron's mass is the conductivity mass times the factor that Feynman's whole solution gives for the ellipsoid that best fits its band.", "With so narrow a calculated gap, ε∞ and a light band's mass can be far off, and the polarons' values with them.", "The remaining notes are on the crystal's structure and ground state.", "Another structure of this formula, one from the Materials Project in space group Cc, lies 11 meV per atom below the crystal."]}, "run_times": {"this_property": ["r²SCAN DFPT Γ-point phonons, permittivity and Born charges with their ground state (6 atoms, 360 k-points, further k-points of its own for the field's response): 25 s on 16 vCPUs (AMD EPYC).", "r²SCAN single point with band energies, 2 runs (6 atoms, 192 k-points): 16 s (bands at 56 k-points) and 21 s (bands at 105 k-points) on 4 vCPUs (Intel Xeon).", "r²SCAN single point with band energies (6 atoms, 192 k-points, bands at 169 k-points): 13 s on 4 vCPUs (Intel Xeon).", "Together these used 10 vCPU-minutes."]}}